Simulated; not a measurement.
{"formula": "Cu2AgZn2", "space_group": "C2/m", "property": "optical response and colour of a metal", "method": {"name": "r²SCAN", "program": "dft", "known_error": "In our tests on 21 metals, its reflectance near 633 nm missed the measured one by 4 percentage points in the median, but by 19 to 28 in copper, TiN and AuAl₂, and in an earlier test by 38 in VN."}, "notes": ["The spectrum is that of independent particles, without local fields or spin–orbit coupling. The free electrons' damping isn't calculated, but taken as 0.1 eV. The transitions between bands are smeared by 0.1 eV, and their lifetimes, which would smooth peaks and dips, are left out.", "A reflectance is a flat surface's at normal incidence, and the colour is that of its mirror reflection in daylight. They and ε are means over polarisations. The film is free-standing and has that mean ε, and the sunlight is AM1.5G. The sphere is far smaller than the wavelength, and a value for a range is a mean over photon energy. The dip is the lowest clear local minimum from 390 to 750 nm, and its place is only rough.", "r²SCAN puts the filled d bands of Cu and Ag too high, so any transitions from them begin too low, in a true metal by some tenths of an eV.", "The lowest plasmon is taken as the first energy at which ε₁ rises through zero with an ε₂ under 2, or under 5 if that zero is sharp. The strongest peak of energy loss can lie far higher. Over 8 eV ε₁ often grazes zero, so the plasmon can be many eV wide, and another zero could have counted. Its energy hasn't been tested against measurement."], "structure": {"cell": {"a": 8.32, "b": 3.714, "c": 5.953, "beta": 132.74}, "sites": [["Cu", "4i", 0.1958, 0, 0.5987], ["Ag", "2a", 0, 0, 0], ["Zn", "4i", 0.4124, 0, 0.2202]], "relaxed_in": "r²SCAN", "starting_structure": "a calculated one from the Alexandria database"}, "values": {"unscreened_plasma_energy_of_free_electrons_eV": 8.96, "least_unscreened_plasma_energy_over_polarisations_eV": 8.02, "polarisation_of_plasmon_and_onset": "in the direction in which the crystal conducts best", "lowest_plasmon_eV": 10.09, "interband_onset_eV": null, "reflectance_percent": {"450 nm": 51, "550 nm": 76, "633 nm": 91, "650 nm": 92}, "permittivity_at_633_nm": {"ε1": -17, "ε2": 3.4}, "dip_in_reflectance": {"wavelength_nm": 480, "reflectance_percent": 48}, "interband_ε2": {"0.5 eV": 31, "0.75 eV": 27, "1 eV": 24, "1.25 eV": 11, "1.5 eV": 5.0, "2 eV": 2.4, "3 eV": 10, "5 eV": 4.1}, "plasmonic_quality_−ε1/ε2_at_633_nm": 4.8, "colour_CIELAB": {"L*": 89, "a*": 6, "b*": 22, "C*": 23}, "sunlight_absorbed_by_an_opaque_piece_percent": 17, "daylight_through_a_10_nm_film_percent": 51, "width_of_hyperbolic_range_eV": 0.0, "absorption_of_a_small_sphere_in_water_um2_per_um3": {"400 to 700 nm": 24, "700 to 1350 nm": 0.86}, "mean_interband_ε2_from_800_to_2500_nm": 19}, "ground_state": {"method": "r²SCAN", "program": "dft", "energy_above_hull_meV_per_atom": 61, "magnetic_order": "none"}, "notes_on_the_results": {"notes": ["The free electrons' plasma energy is 8.96 eV (9.6 at 15° from a, 9.2 along b and 8.0 at 58° from c). The plasmon is given for light polarised in the direction in which the crystal conducts best. With the transitions between bands, the lowest plasmon lies at 10.09 eV, where that polarisation's ε₁ rises through zero and ε₂, with the free electrons' part, is 1.8.", "Up to 8 eV, the mean ε₂ of the transitions between bands has a local peak of 10 at 3.0 eV. For light polarised in the direction in which the crystal conducts best, the ε₂ of the transitions between bands is already over 1 at 0.3 eV, the lowest energy that is looked at, so no onset is given. A clear window, in which it stays under 1 just above the plasmon, is looked for only where the plasmon lies under 5 eV.", "At 633 nm, depending on the polarisation, the reflectance runs from 88 to 94%, a contrast of 6 points.", "Between 0.5 and 5 eV, a small sphere of it in water absorbs with its most prominent peak at 2.44 eV, where its cross-section for each volume is 48 μm² per μm³ and ε is −4.2 + 3.5i for the polarisation that absorbs most. By 5 eV that cross-section has risen further, to 131. The sphere's plasmon needs ε₁ near −3.5 and a small ε₂."]}, "run_times": {"this_property": ["r²SCAN single point with independent-particle optics (5 atoms, 864 k-points, 432-point k-mesh for the optics, 64 bands, k·p interpolation between the k-points): 99 s on 4 vCPUs (Intel Xeon)."]}}